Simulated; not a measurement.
{"formula": "Zr4Co3Zn", "space_group": "Pmm2", "property": "Bader charges", "method": {"name": "r²SCAN, with Bader's analysis of the density", "program": "our DFT code", "known_error": "In our tests on over 100 crystals, our DFT code's and VASP's mean charges of an element differed by 0.01 e in the median, and by about 0.3 e at most, in perchlorates, where our DFT code's match a calculation with all the electrons."}, "notes": ["Sites are numbered by element in the order of the structure's list, and are given only where an element's atoms differ by 0.05 e or more.", "A Bader charge is not an oxidation state: in a salt it's usually smaller, and in an alloy it also counts how the atoms share the space.", "Our own script averages the atoms' charges, and gives any maximum of the density on a bond between two like atoms of a non-metal or metalloid to those atoms.", "Electrons between the atoms, as in an electride, count as an atom's unless the density has a maximum there.", "The remaining notes are on the crystal's structure and ground state.", "r²SCAN puts the magnetic metals Cr, Fe and Co too low in energy beside many of their compounds, so one that has been made can seem unstable, most of all where that element is among its competing phases.", "r²SCAN can give a metal moments that are too large, or that the real one lacks, and can choose the wrong order."], "caution": "The crystal's structure or ground state is in some doubt; see the notes after the results.", "values": {"mean_charges_e": {"Zr": 1.33, "Co": -1.4, "Zn": -1.11}, "charges_of_unlike_sites_e": {"Zr1": 1.29, "Zr2": 1.3, "Zr3": 1.37, "Zr4": 1.36, "Co1": -1.42, "Co2": -1.46, "Co3": -1.32}, "mean_basin_volumes_Å3": {"Zr": 15.2, "Co": 18.8, "Zn": 18.9}}, "structure": {"cell": {"a": 3.229, "b": 4.234, "c": 9.953}, "sites": [["Zr", "1a", 0, 0, 0], ["Zr", "1b", 0, 0.5, 0.3031], ["Zr", "1c", 0.5, 0, 0.5123], ["Zr", "1d", 0.5, 0.5, 0.7754], ["Co", "1a", 0, 0, 0.7355], ["Co", "1b", 0, 0.5, 0.5621], ["Co", "1c", 0.5, 0, 0.2282], ["Zn", "1d", 0.5, 0.5, 0.0733]], "relaxed_in": "r²SCAN", "starting_structure": "a calculated one from the Alexandria database"}, "ground_state": {"method": "r²SCAN", "program": "our DFT code", "energy_above_hull_meV_per_atom": 90, "magnetic_order": "antiferromagnetic"}, "notes_on_the_results": {"notes": ["The remaining notes are on the crystal's structure and ground state.", "In its magnetic order, a distortion shifts atoms by up to 0.01 Å, which is averaged out in the structure that is given."]}, "run_times": {"this_property": ["Our DFT code, r²SCAN single point with Bader charges (16 atoms, 352 k-points, spin-polarised): 2.4 min on 16 vCPUs (AMD EPYC)."]}}